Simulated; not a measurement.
{"formula": "C13H15ClN2O4", "space_group": "P-1", "property": "relaxed structure and formation energy", "method": {"name": "r²SCAN+rVV10", "program": "dft", "known_error": "On molecular and organic crystals with hydrogen in our tests, none with a Hubbard U, it put 14 formation energies 0.1 eV per atom below their measured enthalpies, and made volumes 5% too small, on average. Its competing phases and elements may have used any of our builds. Put on one zero, their energies agreed within 0.13 meV per atom in nine of ten, but about one magnetic run in fifty ended in another state."}, "notes": ["The hull is built from a list of measured and predicted phases of these elements, in the same method. Most of those were relaxed by a learned potential and then loosely by DFT, which in a few left the potential's cell as it was.", "The formation energy leaves out zero-point energy, which matters with so much hydrogen, and in our tests those of compounds rich in N–H bonds lay 0.06 to 0.19 eV per atom below their measured enthalpies.", "The cohesive energy is relative to free atoms, and not to free molecules.", "An organic compound can lie far above the hull and still keep, since its bonds change only over high barriers.", "The groups are judged by their atoms' distances, and leave out bonds to metals.", "A label such as C1 counts that element's sites, in the structure's order.", "The formation energy is relative to graphite, H₂ molecules, O₂ molecules, N₂ molecules and Cl₂ molecules.", "Our list of phases has no other structure of this formula, so none was compared."], "caution": "Some of these results are doubtful; see the notes after them.", "values": {"formation_energy_eV_per_atom": -0.245, "energy_above_hull_meV_per_atom": 285, "cohesive_energy_eV_per_atom": 4.75, "band_gap_eV": 1.84, "gap_is_direct": false, "least_direct_gap_eV": 1.92, "density_g_per_cm3": 1.54, "volume_Å3_per_atom": 9.18, "magnetic_order": "none", "covalent_groups_of_non_metals_per_formula_unit": {"C13H15ClN2O4": 1}, "dimensions_of_bonding": 0, "is_polar": false, "nearest_neighbours_Å": {"H–N": 1.03, "C–H": 1.08, "C–O": 1.22, "N–N": 1.29, "C–N": 1.32, "C–Cl": 1.79}, "neighbours": {"C1 and C7": "1 N at 1.32 to 1.40 Å and 2 C at 1.39 to 1.47 Å", "C2": "2 O at 1.23 and 1.33 Å (123° apart) and 1 C at 1.47 Å", "C3": "2 H at 1.09 Å (109° apart), 1 C at 1.53 Å and 1 Cl at 1.79 Å (C–C–Cl 112°)", "C4 and C9": "1 O at 1.22 to 1.36 Å and 2 C at 1.39 to 1.53 Å", "C5": "2 H at 1.09 Å (108° apart), 1 O at 1.46 Å and 1 C at 1.50 Å (O–C–C 108°)", "C6": "3 H at 1.09 Å and 1 C at 1.50 Å", "C8, C10, C11 and C13": "1 H at 1.08 Å and 2 C at 1.39 Å (C–C–C 120 to 121°)", "C12": "3 H at 1.09 Å and 1 O at 1.43 Å", "H1, H2, H3, H4, H6, H7, H8, H9, H10, H11, H12, H13, H14 and H15": "1 C at 1.08 to 1.09 Å", "H5": "1 N at 1.03 Å, facing 1 O at 1.80 Å (N–H···O 130°)", "O1 and O3": "1 C at 1.22 to 1.23 Å", "O2 and O4": "2 C at 1.33 to 1.46 Å (114 to 116° apart)", "N1": "1 N at 1.29 Å and 1 C at 1.32 Å (N–N–C 123°)", "N2": "1 H at 1.03 Å, 1 N at 1.29 Å and 1 C at 1.40 Å (N–N–C 120°)", "Cl": "1 C at 1.79 Å"}, "lowest_mixture_of_other_formulas": [{"formula": "C", "share_of_atoms": 0.371}, {"formula": "H2O", "space_group": "R-3", "share_of_atoms": 0.257, "formation_energy_eV_per_atom": -1.067, "structure_is_from": "the Materials Project"}, {"formula": "NH3·H2O", "space_group": "Pbca", "share_of_atoms": 0.2, "formation_energy_eV_per_atom": -0.675}, {"formula": "NH4Cl", "space_group": "P-43m", "share_of_atoms": 0.171, "formation_energy_eV_per_atom": -0.706, "structure_is_from": "the Materials Project"}], "energy_above_that_mixture_meV_per_atom": 285}, "structure": {"cell": {"a": 8.307, "b": 8.844, "c": 9.46, "alpha": 107.67, "beta": 99.94, "gamma": 96.14}, "sites": [["C", "2i", -0.001, 0.0127, 0.2535], ["C", "2i", 0.0142, 0.8178, 0.6751], ["C", "2i", 0.048, 0.2596, 0.9466], ["C", "2i", 0.0919, 0.0899, 0.8989], ["C", "2i", 0.1301, 0.5898, 0.6821], ["C", "2i", 0.2609, 0.5425, 0.7836], ["C", "2i", 0.3013, 0.9227, 0.5184], ["C", "2i", 0.3237, 0.7707, 0.4335], ["C", "2i", 0.3988, 1.0003, 0.6657], ["C", "2i", 0.445, 0.6967, 0.4922], ["C", "2i", 0.458, 0.2264, 0.3624], ["C", "2i", 0.481, 0.2352, 0.8812], ["C", "2i", 0.4817, 0.076, 0.2751], ["H", "2i", 0.0088, 0.5167, 0.6612], ["H", "2i", 0.047, 0.3144, 0.8583], ["H", "2i", 0.0744, 0.7485, 0.0262], ["H", "2i", 0.1613, 0.5799, 0.573], ["H", "2i", 0.1856, 0.1241, 0.5139], ["H", "2i", 0.23, 0.5536, 0.8936], ["H", "2i", 0.2468, 0.7139, 0.3207], ["H", "2i", 0.2699, 0.4169, 0.728], ["H", "2i", 0.3816, 0.6164, 0.8023], ["H", "2i", 0.3612, 0.2812, 0.3153], ["H", "2i", 0.3914, 0.752, 0.1342], ["H", "2i", 0.4041, 0.0194, 0.1626], ["H", "2i", 0.4448, 0.3529, 0.9191], ["H", "2i", 0.4647, 0.5803, 0.4237], ["H", "2i", 0.4696, 0.1747, 0.9648], ["O", "2i", 0.0665, 0.2608, 0.4533], ["O", "2i", 0.1181, 0.7569, 0.7572], ["O", "2i", 0.1899, 0.0473, 0.9843], ["O", "2i", 0.3694, 0.1485, 0.7396], ["N", "2i", 0.0981, 0.9377, 0.3233], ["N", "2i", 0.1885, 1.0053, 0.4584], ["Cl", "2i", 0.1898, 0.3924, 0.1131]], "relaxed_in": "r²SCAN+rVV10", "before_relaxation": {"source": "a measured one from the Crystallography Open Database", "space_group": "P-1", "cell": {"a": 8.605, "b": 8.981, "c": 9.974, "alpha": 107.61, "beta": 103.54, "gamma": 94.95}, "sites": [["C", "2i", 0.0015, 0.0117, 0.256], ["C", "2i", 0.0138, 0.823, 0.672], ["C", "2i", 0.0456, 0.2501, 0.9452], ["C", "2i", 0.0891, 0.0861, 0.8949], ["C", "2i", 0.1319, 0.6, 0.6823], ["C", "2i", 0.258, 0.5549, 0.7864], ["C", "2i", 0.305, 0.9147, 0.5111], ["C", "2i", 0.3257, 0.7695, 0.4277], ["C", "2i", 0.4007, 0.9857, 0.6546], ["C", "2i", 0.4444, 0.6936, 0.4844], ["C", "2i", 0.4601, 0.2356, 0.3742], ["C", "2i", 0.4778, 0.215, 0.8676], ["C", "2i", 0.4816, 0.0927, 0.2894], ["H", "2i", 0.0289, 0.5308, 0.6572], ["H", "2i", 0.04, 0.2961, 0.8682], ["H", "2i", 0.0609, 0.7592, 0.0382], ["H", "2i", 0.1634, 0.5902, 0.5931], ["H", "2i", 0.193, 0.088, 0.501], ["H", "2i", 0.2243, 0.5623, 0.8731], ["H", "2i", 0.2596, 0.7218, 0.3327], ["H", "2i", 0.2719, 0.4481, 0.7413], ["H", "2i", 0.3588, 0.6253, 0.8119], ["H", "2i", 0.3796, 0.2861, 0.3361], ["H", "2i", 0.4133, 0.7728, 0.1408], ["H", "2i", 0.4172, 0.0474, 0.1935], ["H", "2i", 0.4493, 0.3176, 0.9047], ["H", "2i", 0.4595, 0.5957, 0.4275], ["H", "2i", 0.4707, 0.1574, 0.9335], ["O", "2i", 0.0635, 0.2514, 0.4531], ["O", "2i", 0.1172, 0.763, 0.7532], ["O", "2i", 0.1869, 0.0421, 0.9757], ["O", "2i", 0.3696, 0.1304, 0.728], ["N", "2i", 0.1005, 0.9361, 0.3213], ["N", "2i", 0.1916, 0.9998, 0.4549], ["Cl", "2i", 0.1864, 0.3785, 0.107]]}}, "measured": ["Measured at an unlisted temperature: a = 8.605 Å, b = 8.981 Å, c = 9.974 Å, α = 107.61°, β = 103.54° and γ = 94.95° (Alpaslan et al., Acta Crystallographica E, 2005; COD 2206922). The relaxed volume is 8.7% smaller. In the measured cell, the relaxed fractional coordinates put every atom but H within 0.19 Å of its measured place, and every H within 0.33 Å. A measured place of H is often rough, above all where it was found with X-rays, which hardly see H and put it too near the atom that it is bonded to."], "notes_on_the_results": {"notes": ["DFT reaches this structure both by itself and after a learned potential has taken the relaxation's first steps. No distortion of lower symmetry was looked for, except any that an order of spins or orbitals brings, so the crystal may be unstable against one.", "Its volume ends 9% smaller than in the measured structure from which it began. The calculation leaves out thermal and zero-point expansion.", "The strongest bonds, judged by their lengths, form separate C₁₃H₁₅O₄N₂Cl groups, and the shortest contact between those is H–H at 2.27 Å. Between atoms other than H it is C–O at 2.98 Å.", "No moments survive from a start with parallel spins.", "The band gap is indirect, from the zone-boundary point k = (0.5, −0.5, 0) to the zone-boundary point k = (0, 0, 0.5). The least direct gap lies at the zone-boundary point k = (0, 0, 0.5). Here k is in the reciprocal axes of the conventional cell.", "In our tests on crystals of molecules, so narrow a gap in r²SCAN+rVV10 was typically 25 to 40% narrower than HSE06's, which may itself be too narrow."]}, "run_times": {"relaxation_and_ground_state": ["The learned potential PET-MAD, first guess at the structure, which DFT may not use (70 atoms): 67 s on 4 vCPUs (Intel Xeon).", "r²SCAN+rVV10 single point, 2 runs (70 atoms, 18 k-points, spin-polarised): 26 to 30 s each on 16 vCPUs (Intel Xeon).", "r²SCAN+rVV10 relaxation, 5 runs (70 atoms): from 11 s (12 k-points, 2 steps) to 55 s (80 k-points, 2 steps) on 16 vCPUs, summing to 2.8 min.", "r²SCAN+rVV10 single point with band energies, 3 runs (70 atoms, 18 k-points): from 12 s (bands at 29 k-points) to 38 s (bands at 77 k-points) on 16 vCPUs (AMD EPYC), summing to 71 s.", "Together these used 84 vCPU-minutes."]}}